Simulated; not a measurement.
{"material": "amorphous SiO₂/largely crystalline HfO₂ with an oxide layer of 75% Ta and 25% Cs", "family": "dipole layers between amorphous silica and largely crystalline hafnia", "design": {"dopant": "Ta", "codopant": "Cs", "share": 25}, "added_cations_1e14_per_cm2": {"Cs": 1.81, "Ta": 5.44}, "method": "Learned potentials made this structure. NEP89 quenched the two films, and PET-MAD relaxed them, and then, with every mass set to 25 u, melted the middle of the stack at 5000 K, held it at 3200 K for 4.5 ps, cooled it to 1400 K in 9 ps and then to 100 K, and relaxed it. r²SCAN at 500 eV (PAW, Γ point, dipole correction) then relaxed it for up to 12 steps, towards 0.12 eV/Å. Atoms tagged 0 stayed where the potentials put them, and those tagged 2 moved as one body. The undoped stacks' and crystalline oxides' values were calculated beforehand in the DFT code, with the same PAW files. A threshold shift is the vacuum step of a blank, which is the same stack with a layer of HfO₂, less this stack's.", "check_against_measurements": "This method missed its check: for six elements, differences between mean shifts were 0.32 V off, where 0.25 was allowed and predicting no change gives 0.44. That supports a large change's direction, and not its size. The other quantities are unchecked. No measured shift was compared for Cs.", "limits": "There is no silicon channel, gate metal or fixed charge, and the layer was put at the interface by hand. The potentials have no explicit long-range electrostatics. PET-MAD's energies favour large dipoles more than r²SCAN's do, so it probably exaggerates differences between layers. The slab's free faces can set its gap. The melt's height is fixed by an assumed volume for each oxide, which the added thickness mostly repeats.", "note": "This is one small glass. Its step scatters from glass to glass by 0.6 to 1.2 V, depending on the layer, so only the mean of many is a prediction. A state's shares are as the DFT code divides it among the atoms, and another division would give other shares.", "zero_of_the_shifts": "The blank only adds HfO₂ to HfO₂, which should shift nothing, yet its vacuum step lies 0.26 ± 0.05 V from that of the stack with no layer, for an unknown cause. So the zero of these shifts is unsure by about that much, and those from the blank were mostly more negative than the measured ones.", "threshold_shift_of_all_cells_V": {"mean": -0.837, "standard_error": 0.093, "cells": 128, "mean_from_the_stack_with_no_layer": -0.572}, "r2SCAN": {"vacuum_step_hafnia_less_silica_eV": -0.453, "slab_gap_eV": 3.73, "highest_filled_state_shares": {"O": 0.95, "Si": 0.0, "Hf": 0.05, "Cs": 0.0, "Ta": 0.0}, "lowest_empty_state_shares": {"O": 0.33, "Si": 0.0, "Hf": 0.06, "Cs": 0.0, "Ta": 0.61}, "threshold_shift_V": -0.942, "largest_force_left_eV_per_angstrom": 1.261, "dopants": {"Cs": {"effective_coordination_number": 7.76, "oxygen_bond_angstrom": 3.208, "share_of_its_oxygens_on_Si": 0.38, "share_of_its_oxygens_on_Hf": 0.44}, "Ta": {"effective_coordination_number": 4.62, "oxygen_bond_angstrom": 1.918, "share_of_its_oxygens_on_Si": 0.13, "share_of_its_oxygens_on_Hf": 0.57}}, "Si_O_Si_bridges": 45, "oxygens_on_one_Si": 6, "O_O_bonds": 0}, "structure_from_the_learned_potentials": {"cell_angstrom": [10.5, 10.5, 30.0], "elements": "O O Si O Si O O O O O Si Si O O O O O O O Si O O Si O O O O O Si O O O O Si O Si O Si O O Si O O O Si O O O Si O Si Si Si Si Si O O O O O O O O O Si Si Si Si O Si O Si O O O Hf O O O O O O O Hf Hf O O O O O Hf Hf O O O O O O Hf Hf O O Hf O Hf O O Hf Hf O Hf Hf O O Hf O Hf O O Hf O O O O O O Hf O Hf O O Hf O O O Hf O Hf Hf O O Hf Hf O O Cs O O O O Cs Ta O O Ta O O Ta Ta O O O Ta Ta O O O O", "tags": "111011001000011111000100110010101011101010011011010000000011000001111111212212121112222111212211112111111221122112221222212122221122111211222112111111111111111111111111", "positions_angstrom": [[2.163, 3.863, 11.732], [0.216, 3.854, 9.803], [1.263, 0.672, 9.297], [2.556, 7.418, 8.75], [1.08, 2.941, 10.942], [7.929, 4.453, 12.615], [2.048, 0.667, 7.923], [3.734, 3.728, 5.99], [1.423, 9.657, 9.84], [0.396, 8.59, 7.706], [4.088, 7.032, 8.4], [5.14, 9.681, 6.871], [4.251, 5.845, 7.312], [1.945, 1.737, 10.3], [5.593, 0.35, 12.281], [5.84, 2.577, 19.019], [0.175, 7.498, 10.05], [0.854, 6.04, 11.947], [7.866, 5.01, 7.601], [4.957, 4.532, 6.674], [5.914, 10.472, 8.072], [8.282, 10.423, 9.217], [1.022, 4.642, 8.563], [4.654, 8.32, 7.61], [7.36, 8.964, 12.845], [6.424, 9.12, 10.333], [7.579, 8.41, 7.901], [7.849, 2.363, 8.34], [9.258, 1.583, 12.327], [9.134, 9.117, 5.829], [8.687, 2.048, 13.737], [1.551, 3.405, 7.651], [7.19, 4.333, 9.966], [1.189, 8.236, 9.054], [9.793, 7.968, 12.73], [10.1, 6.978, 11.472], [4.916, 8.251, 12.134], [7.139, 3.821, 8.42], [3.46, 6.138, 11.807], [9.204, 5.132, 5.458], [2.163, 5.39, 11.214], [6.347, 9.361, 5.795], [3.873, 10.435, 6.198], [2.174, 5.255, 9.579], [6.101, 9.359, 11.901], [7.524, 7.031, 5.714], [6.187, 6.008, 11.752], [10.284, 1.297, 9.067], [2.306, 0.413, 6.34], [3.944, 1.37, 14.087], [7.704, 5.474, 6.052], [7.001, 9.549, 8.896], [0.225, 5.644, 5.845], [2.143, 3.384, 6.11], [7.676, 8.526, 6.276], [5.615, 3.677, 7.891], [6.231, 4.824, 5.645], [2.024, 1.841, 5.606], [4.895, 6.807, 9.75], [0.139, 2.376, 12.096], [0.423, 7.21, 5.389], [0.58, 5.734, 7.439], [1.295, 9.807, 5.674], [1.266, 4.502, 5.281], [0.193, 8.676, 6.114], [4.866, 6.813, 11.366], [7.532, 5.222, 11.273], [8.709, 1.441, 9.395], [8.742, 6.256, 10.988], [8.905, 9.223, 13.322], [5.874, 2.904, 13.359], [5.53, 1.358, 13.579], [9.223, 6.8, 22.885], [9.275, 2.19, 18.938], [7.473, 9.553, 24.658], [5.726, 8.264, 24.279], [3.884, 0.262, 21.005], [2.228, 4.28, 22.695], [3.251, 7.399, 17.401], [3.977, 1.87, 24.717], [8.19, 5.175, 18.216], [0.139, 4.173, 18.867], [1.961, 2.296, 18.837], [9.229, 3.022, 24.283], [0.475, 0.436, 23.184], [5.731, 4.272, 22.698], [0.479, 1.87, 24.712], [5.671, 0.104, 19.152], [0.445, 10.141, 21.006], [7.524, 0.127, 21.016], [9.224, 8.265, 24.277], [9.137, 9.129, 20.666], [3.97, 9.555, 24.653], [7.474, 7.113, 24.705], [8.19, 5.719, 15.072], [0.32, 8.874, 17.068], [3.891, 2.957, 20.569], [5.666, 7.872, 18.994], [7.475, 5.681, 23.178], [7.434, 1.262, 19.302], [9.436, 7.344, 19.711], [4.093, 5.453, 21.088], [5.66, 9.226, 20.574], [0.471, 2.766, 21.144], [2.3, 9.472, 20.637], [3.972, 7.115, 24.704], [3.975, 4.31, 24.65], [2.041, 3.848, 20.519], [8.121, 1.593, 15.576], [0.471, 9.556, 24.649], [3.973, 5.684, 23.178], [7.344, 6.727, 19.297], [7.489, 5.386, 20.932], [7.479, 1.868, 24.72], [3.976, 0.436, 23.191], [0.477, 4.311, 24.646], [4.031, 6.584, 19.394], [5.729, 9.523, 22.7], [2.226, 6.803, 22.881], [5.729, 3.019, 24.285], [2.228, 1.551, 22.896], [2.403, 5.363, 19.085], [5.725, 6.797, 22.888], [3.877, 8.149, 20.745], [2.222, 9.526, 22.695], [9.227, 4.276, 22.695], [2.228, 3.022, 24.281], [5.728, 1.548, 22.903], [4.101, 1.479, 19.184], [0.057, 6.194, 17.038], [9.226, 1.551, 22.899], [7.477, 0.434, 23.192], [0.453, 5.421, 21.001], [7.538, 0.385, 17.132], [5.64, 5.398, 19.043], [2.224, 8.267, 24.274], [2.757, 10.213, 18.698], [5.803, 4.028, 20.538], [0.474, 5.686, 23.173], [7.48, 4.309, 24.653], [9.219, 9.526, 22.698], [9.382, 3.731, 20.589], [0.509, 6.232, 19.068], [0.476, 7.115, 24.7], [6.454, 0.767, 14.753], [5.679, 8.217, 15.603], [1.599, 8.004, 19.338], [7.339, 8.115, 20.85], [5.444, 5.415, 14.557], [8.422, 1.854, 10.946], [2.435, 5.165, 14.882], [9.073, 5.155, 16.598], [8.047, 7.936, 17.446], [4.273, 1.554, 17.099], [6.839, 4.378, 14.232], [1.739, 2.272, 16.138], [8.975, 10.045, 18.931], [0.315, 2.426, 17.747], [2.134, 8.854, 17.52], [9.97, 0.986, 16.741], [7.326, 3.379, 15.852], [2.73, 9.828, 15.938], [8.949, 9.49, 17.06], [3.138, 1.161, 15.769], [8.887, 9.5, 14.953], [9.509, 10.481, 12.485], [9.984, 3.528, 16.339], [7.568, 2.803, 20.752]]}, "structure_after_r2SCAN": {"cell_angstrom": [10.5, 10.5, 30.0], "elements": "O O Si O Si O O O O O Si Si O O O O O O O Si O O Si O O O O O Si O O O O Si O Si O Si O O Si O O O Si O O O Si O Si Si Si Si Si O O O O O O O O O Si Si Si Si O Si O Si O O O Hf O O O O O O O Hf Hf O O O O O Hf Hf O O O O O O Hf Hf O O Hf O Hf O O Hf Hf O Hf Hf O O Hf O Hf O O Hf O O O O O O Hf O Hf O O Hf O O O Hf O Hf Hf O O Hf Hf O O Cs O O O O Cs Ta O O Ta O O Ta Ta O O O Ta Ta O O O O", "tags": "111011001000011111000100110010101011101010011011010000000011000001111111212212121112222111212211112111111221122112221222212122221122111211222112111111111111111111111111", "positions_angstrom": [[2.088, 3.799, 11.756], [0.191, 3.857, 9.785], [1.224, 0.658, 9.284], [2.556, 7.418, 8.75], [0.963, 2.932, 10.972], [7.575, 4.004, 12.474], [2.048, 0.667, 7.923], [3.734, 3.728, 5.99], [1.378, 9.645, 9.851], [0.396, 8.59, 7.706], [4.088, 7.032, 8.4], [5.14, 9.681, 6.871], [4.251, 5.845, 7.312], [1.817, 1.698, 10.361], [5.561, 0.198, 12.184], [5.894, 1.14, 18.866], [0.129, 7.396, 9.951], [1.165, 6.16, 11.873], [7.866, 5.01, 7.601], [4.957, 4.532, 6.674], [5.914, 10.472, 8.072], [8.295, 10.388, 9.217], [1.022, 4.642, 8.563], [4.654, 8.32, 7.61], [7.44, 8.876, 12.704], [6.401, 9.014, 10.276], [7.579, 8.41, 7.901], [7.849, 2.363, 8.34], [9.149, 1.492, 12.265], [9.134, 9.117, 5.829], [8.327, 1.73, 13.617], [1.551, 3.405, 7.651], [7.172, 4.337, 9.933], [1.189, 8.236, 9.054], [9.881, 7.868, 12.58], [10.266, 6.822, 11.415], [4.928, 8.117, 12.122], [7.139, 3.821, 8.42], [3.753, 5.776, 11.766], [9.204, 5.132, 5.458], [2.333, 5.284, 11.195], [6.347, 9.361, 5.795], [3.873, 10.435, 6.198], [2.245, 5.178, 9.557], [6.111, 9.218, 11.846], [7.524, 7.031, 5.714], [6.476, 6.162, 11.657], [10.264, 1.286, 8.967], [2.306, 0.413, 6.34], [3.696, 0.5, 14.022], [7.704, 5.474, 6.052], [7.001, 9.549, 8.896], [0.225, 5.644, 5.845], [2.143, 3.384, 6.11], [7.676, 8.526, 6.276], [5.615, 3.677, 7.891], [6.231, 4.824, 5.645], [2.024, 1.841, 5.606], [4.922, 6.755, 9.721], [-0.023, 2.423, 12.136], [0.423, 7.21, 5.389], [0.58, 5.734, 7.439], [1.295, 9.807, 5.674], [1.266, 4.502, 5.281], [0.193, 8.676, 6.114], [5.008, 6.696, 11.33], [7.61, 5.066, 11.293], [8.702, 1.415, 9.346], [9.051, 5.791, 11.208], [9.004, 9.122, 13.101], [5.456, 2.459, 13.732], [5.257, 0.872, 13.652], [9.273, 5.321, 22.762], [9.43, 0.709, 19.004], [7.524, 8.073, 24.535], [5.776, 6.784, 24.155], [3.974, -1.228, 20.871], [2.278, 2.801, 22.572], [3.277, 6.18, 17.274], [4.028, 0.391, 24.594], [8.53, 3.968, 18.144], [0.252, 2.708, 18.845], [2.17, 0.924, 18.862], [9.28, 1.542, 24.16], [0.525, -1.043, 23.061], [5.782, 2.792, 22.575], [0.529, 0.391, 24.589], [5.783, -1.347, 18.976], [0.482, 8.695, 20.873], [7.571, -1.308, 20.906], [9.274, 6.785, 24.154], [9.165, 7.733, 20.538], [4.021, 8.075, 24.53], [7.525, 5.633, 24.582], [8.737, 4.473, 14.87], [0.262, 7.181, 16.732], [4.009, 1.491, 20.515], [5.79, 6.424, 18.875], [7.525, 4.202, 23.055], [7.521, -0.119, 19.196], [9.426, 5.991, 19.523], [4.096, 3.989, 20.929], [5.717, 7.793, 20.426], [0.647, 1.337, 21.1], [2.33, 8.008, 20.475], [4.023, 5.635, 24.581], [4.026, 2.83, 24.527], [2.177, 2.49, 20.42], [7.968, 0.695, 15.434], [0.521, 8.076, 24.526], [4.024, 4.204, 23.055], [7.416, 5.254, 19.314], [7.495, 3.968, 20.851], [7.53, 0.389, 24.596], [4.026, -1.043, 23.067], [0.527, 2.832, 24.523], [4.101, 5.147, 19.218], [5.779, 8.043, 22.577], [2.276, 5.323, 22.757], [5.78, 1.539, 24.162], [2.278, 0.071, 22.773], [2.423, 4.029, 18.959], [5.775, 5.317, 22.765], [3.91, 6.688, 20.54], [2.273, 8.047, 22.572], [9.278, 2.796, 22.572], [2.278, 1.543, 24.158], [5.779, 0.068, 22.78], [4.184, 0.021, 19.097], [0.34, 4.443, 16.846], [9.276, 0.072, 22.776], [7.527, -1.046, 23.068], [0.464, 4.007, 20.867], [7.895, -0.459, 17.04], [5.708, 3.932, 18.919], [2.274, 6.787, 24.151], [2.805, 8.808, 18.598], [5.842, 2.551, 20.414], [0.525, 4.206, 23.05], [7.53, 2.829, 24.53], [9.27, 8.046, 22.575], [9.534, 2.218, 20.544], [0.458, 4.782, 18.882], [0.526, 5.636, 24.577], [6.189, 0.132, 14.733], [5.586, 7.696, 15.78], [1.504, 6.64, 19.14], [7.39, 6.678, 20.798], [5.896, 5.049, 14.678], [8.368, 1.814, 10.874], [2.982, 3.995, 14.93], [9.214, 3.602, 16.446], [8.095, 6.929, 16.854], [4.187, 0.108, 16.969], [6.947, 3.679, 14.25], [1.783, 1.202, 16.229], [8.849, 8.588, 18.779], [0.524, 0.944, 17.832], [2.042, 7.543, 17.366], [10.872, -0.829, 17.32], [7.336, 2.623, 15.919], [2.574, 8.583, 15.782], [9.167, 8.352, 16.903], [2.976, -0.07, 15.684], [9.063, 9.34, 14.733], [9.583, 10.417, 12.303], [9.774, 1.74, 16.335], [7.613, 1.405, 20.629]]}, "run_times": ["melt and quench of 2 cells with the learned potential PET-MAD, 64 runs (168 atoms): 2,110 to 6,771 s each on 4 vCPUs (AMD EPYC, Intel Xeon).", "r²SCAN relaxation, 128 runs (168 atoms): 144 to 1,174 s each on 16 vCPUs (AMD EPYC, Intel Xeon).", "HSE06 single point, 4 runs (168 atoms): 467 to 1,101 s each on 16 vCPUs (AMD EPYC)."]}